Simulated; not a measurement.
{"formula": "Rb2NiPd2O6", "space_group": "C2/m", "property": "relaxed structure and formation energy", "method": {"name": "r²SCAN+U (U = 2.4 eV on Ni)", "program": "dft", "known_error": "On oxides and halides with a U in our tests, it missed measured formation enthalpies by 0.03 eV per atom and volumes by 1% on average. Its competing phases and elements may have used any of our builds. Put on one zero, their energies agreed within 0.13 meV per atom in nine of ten, but about one magnetic run in fifty ended in another state."}, "notes": ["A learned potential took the relaxation's first steps, and DFT finished it. No distortion of lower symmetry was looked for, except any that an order of spins or orbitals brings, so the crystal may be unstable against one.", "The hull is built from a list of measured and predicted phases of these elements, in the same method. Most of those were relaxed by a learned potential and then loosely by DFT, which in a few left the potential's cell as it was.", "The energies of the metals with a U, and of O₂, F₂ and Cl₂, each have a shift that is fitted to measured formation enthalpies.", "A label such as O1 counts that element's sites, in the structure's order.", "The formation energy is relative to bcc Rb, Ni's fitted energy, fcc Pd (ferromagnetic in r²SCAN, unlike the real metal; the moments lower that metal by about 10 meV per Pd atom) and O₂'s fitted energy.", "Our list of phases has no other structure of this formula, so none was compared.", "Its gap is called direct or indirect in the zone of the magnetic cell, which is twice as large as the crystal's primitive cell and folds its bands.", "In our tests on oxides of divalent Mn or Ni, the gap in r²SCAN with a U was mostly too narrow, by up to 1.8 eV.", "r²SCAN+U can choose the wrong magnetic order, or give one to a crystal that really has none."], "values": {"formation_energy_eV_per_atom": -1.102, "energy_above_hull_meV_per_atom": 0, "band_gap_eV": 1.59, "gap_is_direct": true, "least_direct_gap_eV": 1.59, "density_g_per_cm3": 5.69, "volume_Å3_per_atom": 14.29, "magnetic_order": "antiferromagnetic", "kind_of_order_is_decided_in_this_method": true, "net_moment_μB_per_formula_unit": 0.0, "dimensions_of_bonding": 3, "is_polar": false, "nearest_neighbours_Å": {"Pd–O": 2.03, "Ni–O": 2.08, "Rb–O": 2.79}, "neighbours": {"Rb": "6 O (2 at 2.79, 2 at 2.80 and 2 at 2.82 Å)", "Ni": "6 O (4 at 2.08 and 2 at 2.10 Å) [NiO₆ octahedron, angles 81 to 99°]", "Pd": "6 O at 2.03 Å [PdO₆ octahedron, angles 81 to 98°]", "O1": "2 Pd at 2.03 Å, 1 Ni at 2.10 Å and 2 Rb at 2.82 Å", "O2": "2 Pd at 2.03 Å, 1 Ni at 2.08 Å and 2 Rb at 2.79 and 2.80 Å"}, "shortest_distances_of_other_pairs_Å": {"Rb–Rb": 3.07, "Pd–Pd": 3.08, "Ni–Pd": 3.09, "Rb–Ni": 3.62, "Rb–Pd": 3.63}, "lowest_mixture_of_other_formulas": [{"formula": "Rb2Pd3O7", "space_group": "P-1", "share_of_atoms": 0.436, "formation_energy_eV_per_atom": -0.945, "structure_is_from": "our own calculations"}, {"formula": "Rb3Pd2O6", "space_group": "R-3", "share_of_atoms": 0.3, "formation_energy_eV_per_atom": -1.078, "structure_is_by_analogy": true}, {"formula": "NiO", "space_group": "Fm-3m", "share_of_atoms": 0.182, "formation_energy_eV_per_atom": -1.234, "structure_is_from": "the Materials Project"}, {"formula": "Rb3Pd2O4", "space_group": "Cmcm", "share_of_atoms": 0.082, "formation_energy_eV_per_atom": -1.194, "structure_is_by_analogy": true}], "energy_above_that_mixture_meV_per_atom": -45}, "structure": {"cell": {"a": 5.348, "b": 9.28, "c": 6.556, "beta": 104.87}, "sites": [["Rb", "4g", 0, 0.1652, 0], ["Ni", "2c", 0, 0, 0.5], ["Pd", "4h", 0, 0.3339, 0.5], ["O", "4i", 0.2924, 0, 0.3396], ["O", "8j", 0.2205, 0.1706, 0.6583]], "relaxed_in": "r²SCAN+U (U = 2.4 eV on Ni)", "before_relaxation": {"source": "a guess, made by putting other elements into another crystal's structure, and relaxing or resizing it with learned potentials", "space_group": "C2/m", "cell": {"a": 5.345, "b": 9.288, "c": 6.554, "beta": 105.05}, "sites": [["Rb", "4g", 0, 0.1649, 0], ["Ni", "2c", 0, 0, 0.5], ["Pd", "4h", 0, 0.3339, 0.5], ["O", "4i", 0.2886, 0, 0.3415], ["O", "8j", 0.2195, 0.1695, 0.6574]]}}, "notes_on_the_results": {"notes": ["The lowest orders that were compared lie within 1 meV per magnetic atom of each other, so in this method the crystal would order only below about 10 K, if at all, unless other pairs of spins couple more strongly.", "Through its 6 O, Ni shares edges with 6 Pd. Through its 6 O, Pd shares edges with 3 Ni and 3 Pd. That count leaves out Rb.", "The relaxed crystal is itself among the listed phases, one built by analogy with a form of Na₂NiPd₂O₆.", "Occupations of the d shells' natural orbitals, out of 1 for each spin, with U = 2.4 eV on Ni: Ni, majority 1.00 × 3, 0.99 × 2 and minority 0.99 × 3, 0.15 × 2."]}, "run_times": {"relaxation_and_ground_state": ["The learned potential PET-OMat, first guess at the structure, which DFT may not use (11 atoms): 7 s on 4 vCPUs (AMD EPYC).", "r²SCAN+U single point, 10 runs: from 9 s (11 atoms, 45 k-points, spin-polarised, light settings) to 39 s (22 atoms, 32 k-points, spin-polarised, light settings) on 4 vCPUs (Intel Xeon), summing to 2.8 min.", "r²SCAN+U single point, 5 runs (spin-polarised): from 6 s (22 atoms, 24 k-points, light settings) to 13 s (22 atoms, 120 k-points) on 16 vCPUs (AMD EPYC), summing to 41 s.", "r²SCAN+U relaxation (11 atoms, 80 k-points, spin-polarised, 5 steps): 16 s on 16 vCPUs (Intel Xeon).", "r²SCAN+U single point with band energies, 3 runs (22 atoms, 120 k-points, spin-polarised): from 17 s (bands at 45 k-points) to 75 s (bands at 130 k-points) on 16 vCPUs, summing to 2.6 min.", "Together these used 68 vCPU-minutes."]}}